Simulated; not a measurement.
{"film": "amorphous In–Ga oxide (In:Ga = 3:1)", "defect": "an oxygen vacancy", "method": "Plane-wave PAW DFT in VASP 6.6.1, with the potentials In_d, Ga_d_GW, Zn, O and H, at 450 eV, in a periodic amorphous cell of about 72 metal atoms, made self-consistent at the one k-point (¼, ¼, ¼). Each run begins with a rough one in PBEsol, which in a charged cell gives a BRMIX warning, as it starts from neutral atoms. Every run is a single point at a structure that r²SCAN relaxed in our DFT code, in a cell that a learned potential had quenched. A defect's structure is a minimum from a search about one site. It needn't be the lowest there, nor its charge the stable one. The cell has one defect for about 100 O, and a uniform background cancels any charge. Its O are matched to the perfect film's by the least movement, which also names any vacant site, and a distance from the defect is from the nearest of that site and its H. r²SCAN and LAK are meta-GGAs, and HSE06 is a screened hybrid. A hyperfine coupling, as ESR or ENDOR sees it, is between the cell's one unpaired electron and a nucleus, with the atoms at rest, scalar relativity and no spin–orbit coupling. It has an isotropic (Fermi contact) part and a dipolar one, and its principal values include both. The core's polarisation is included for O, and left out for the metals. The nuclear g-factors are 5.586 for ¹H, −0.758 for ¹⁷O, 1.231 for ¹¹⁵In, 1.344 for ⁶⁹Ga and 0.350 for ⁶⁷Zn, from PySCF's table. An atom's spin is that within its own sphere, so the atoms' spins add up to less than one, and H's small sphere holds only about 37% of a neutral H atom's. The spread is the share of the atoms over which the spin lies, by the participation ratio of their spins' sizes. The pattern's standard deviation is that in field of all the ESR lines together, resolved splittings included, from the couplings of all the cell's In, Ga and H, taken as those isotopes, over all directions, at a g of 2 and in a much greater field. It isn't one line's width, and where one nucleus gives most of it, ESR may see separate lines. In, Ga and Zn count as bonded to O within 2.65, 2.35 and 2.5 Å, and to H within 2.45, 2.2 and 2.25, and H to O within 1.3.", "film's_making": "The film is modelled by 8 cubic, periodic and stoichiometric cells of 180 atoms, with no surface and no hydrogen of their own. A learned potential cooled each from a melt, at 10 K/ps from 1,900 to 700 K, at no pressure. r²SCAN relaxed the cells to zero pressure, though a cube keeps a shear stress of about 1 GPa, and aged them: it put a vacancy (neutral, and +2) or a proton at each O, or a hydride beside each metal atom, relaxed, undid that and relaxed again, and kept any form that was over 0.04 eV lower with no O–O or metal–metal bond. A wider search can still find lower ones. A sputtered or ALD film isn't made so, and its structure may differ.", "known_errors": "Such a form is almost never the stable one, and many sites have none. Of about 2,100, 99% lay over the mean of the two neighbouring charges in HSE06, and a neutral H atom by 1.7 to 3.2 eV. In eight small radicals in r²SCAN, each element's largest principal values were on average within 3% of those of PySCF with all electrons. In another, whose spin lies in a p orbital of O, r²SCAN's isotropic part there was 50% too large, and HSE06's 4%. At a Zn with spin in its d shell, the core's term that is left out can exceed the isotropic coupling. In six defects' cells in r²SCAN, four k-points moved the largest isotropic coupling by at most 3%, though in three the gap closed, so a larger cell, which wasn't tried, might not hold the electron so. LAK's and HSE06's values are at r²SCAN's structure, and would differ at their own. No second code has repeated a film.", "lab_check": "Against the largest principal values at ten nuclei, of interstitial Zn in ZnSe, H in CaF₂, muonium in MgO and the radicals ZnH, GaO and InO, HSE06's median miss was 5%, with eight within 30%, which passes our bars of 15% and three quarters. r²SCAN's was 5%, and LAK's 6%. But the only Ga and In among them, in GaO and InO, were 46 and 68% too small in HSE06, 30 and 44% in r²SCAN, and 10 and 12% in LAK. We found no measured coupling of a vacancy, or in a film.", "series": "Hyperfine couplings: oxygen vacancies in amorphous In–Ga oxide (In:Ga = 3:1)", "cell": {"name": "cell 5, site 174", "atoms_with_no_defect": "In54 Ga18 O108", "side_Å": 13.21, "film's_density_g/cm³": 6.51}, "charge": "+1", "metals_about_the_vacant_site_in_the_perfect_film": "In2Ga2", "atoms_within_4_Å_of_the_defect_or_described_below,_by_their_numbers_in_this_cell,_xyz_in_Å": "the vacant site: 0.00 0.00 0.00; Ga 61: -1.14 1.26 -0.70; Ga 65: 1.33 0.70 1.56; O 72: 2.38 0.30 0.11; In 5: 1.71 -1.21 -1.40; O 94: 0.56 -0.85 2.32; In 30: -0.72 -2.26 1.17; O 95: -2.51 0.06 -1.23; O 109: 0.71 -2.72 -0.29; O 128: -0.03 1.70 2.29; O 129: -0.40 2.00 -2.18; O 148: -2.26 -0.97 1.77; O 118: 0.08 -1.32 -2.73; O 99: -2.11 2.57 0.24; O 125: -1.93 -2.85 -0.62; In 45: -1.99 -1.74 -2.51; O 91: 2.47 0.31 -2.66; In 28: -1.09 0.00 3.52; In 23: -3.80 -0.68 0.34; In 48: -1.41 3.47 -3.30; In 36: -3.98 0.88 -2.70; In 35: 4.29 -0.75 0.82", "about_this_form": ["In r²SCAN this form's highest filled level lies over the conduction edge or within 0.6 eV of it, so in a larger cell the band may take its electrons."], "electrons": "one more than O²⁻, OH⁻, H⁻ and H₂ need", "spin's_spread": {"r²SCAN": 0.035, "LAK": 0.033, "HSE06": 0.029}, "atom_with_the_most_spin_in_its_sphere": {"r²SCAN": "Ga 61", "LAK": "Ga 61", "HSE06": "Ga 61"}, "nuclei,_which_are_any_H_and_the_atoms_with_the_most_spin_or_contact_density": [{"nucleus": "⁶⁹Ga of atom 61", "neighbours": "O at 1.81, 1.88 and 1.89 Å; nearest metal Ga at 3.29 Å", "from_the_defect_Å": 1.84, "in_the_perfect_film": "O at 1.81, 1.83, 1.88 and 1.88 Å; nearest metal Ga at 3.28 Å", "moved_from_there_Å": 0.12, "spin_in_s,_p_and_d": {"r²SCAN": "0.116 0.108 0.004", "LAK": "0.122 0.109 0.003", "HSE06": "0.121 0.111 0.007"}, "isotropic_coupling_MHz": {"r²SCAN": 2249, "LAK": 2392, "HSE06": 2331}, "principal_values_MHz": {"r²SCAN": [2180, 2182, 2383], "LAK": [2317, 2319, 2540], "HSE06": [2259, 2261, 2472]}}, {"nucleus": "¹⁷O of atom 129", "neighbours_(and_how_many_O_each_metal_has)": "Ga at 1.81 Å (3 O), In at 2.11 Å (5 O), In at 2.15 Å (6 O)", "from_the_defect_Å": 2.98, "in_the_perfect_film": "Ga at 1.81 Å (4 O), In at 2.09 Å (5 O), In at 2.13 Å (6 O)", "moved_from_there_Å": 0.04, "spin_in_s,_p_and_d": {"r²SCAN": "0.007 0.040 0.000", "LAK": "0.007 0.048 0.000", "HSE06": "0.007 0.040 0.000"}, "isotropic_coupling_MHz": {"r²SCAN": -61.8, "LAK": -64.5, "HSE06": -63.5}, "principal_values_MHz": {"r²SCAN": [-53.3, -53.6, -78.5], "LAK": [-55.4, -55.6, -82.6], "HSE06": [-54.7, -55.2, -80.5]}}, {"nucleus": "¹⁷O of atom 95", "neighbours_(and_how_many_O_each_metal_has)": "Ga at 1.89 Å (3 O), In at 2.17 Å (5 O), In at 2.24 Å (6 O), In at 2.26 Å (6 O)", "from_the_defect_Å": 2.8, "in_the_perfect_film": "Ga at 1.88 Å (4 O), In at 2.17 Å (5 O), In at 2.19 Å (6 O), In at 2.29 Å (6 O)", "moved_from_there_Å": 0.09, "spin_in_s,_p_and_d": {"r²SCAN": "0.006 0.036 0.000", "LAK": "0.006 0.041 0.000", "HSE06": "0.007 0.035 0.000"}, "isotropic_coupling_MHz": {"r²SCAN": -56.6, "LAK": -57.7, "HSE06": -59.6}, "principal_values_MHz": {"r²SCAN": [-49.1, -49.3, -71.3], "LAK": [-49.9, -50.0, -73.3], "HSE06": [-52.1, -52.3, -74.4]}}, {"nucleus": "¹¹⁵In of atom 48", "neighbours": "O at 2.05, 2.10, 2.11, 2.11 and 2.22 Å; nearest metal In at 3.16 Å", "from_the_defect_Å": 4.99, "in_the_perfect_film": "O at 2.05, 2.09, 2.10, 2.11 and 2.21 Å; nearest metal In at 3.16 Å", "moved_from_there_Å": 0.01, "spin_in_s,_p_and_d": {"r²SCAN": "0.007 0.002 0.001", "LAK": "0.007 0.003 0.001", "HSE06": "0.007 0.002 0.001"}, "isotropic_coupling_MHz": {"r²SCAN": 215, "LAK": 184, "HSE06": 189}, "principal_values_MHz": {"r²SCAN": [212, 212, 222], "LAK": [180, 180, 191], "HSE06": [186, 186, 196]}}, {"nucleus": "¹¹⁵In of atom 36", "neighbours": "O at 2.12, 2.16, 2.19, 2.24, 2.25 and 2.27 Å; nearest metal Ga at 3.29 Å", "from_the_defect_Å": 4.89, "in_the_perfect_film": "O at 2.12, 2.16, 2.18, 2.19, 2.26 and 2.28 Å; nearest metal Ga at 3.28 Å", "moved_from_there_Å": 0.03, "spin_in_s,_p_and_d": {"r²SCAN": "0.004 0.002 0.001", "LAK": "0.004 0.002 0.001", "HSE06": "0.004 0.002 0.001"}, "isotropic_coupling_MHz": {"r²SCAN": 129, "LAK": 107, "HSE06": 116}, "principal_values_MHz": {"r²SCAN": [127, 127, 134], "LAK": [104, 104, 112], "HSE06": [114, 114, 121]}}, {"nucleus": "¹¹⁵In of atom 35", "neighbours": "O at 2.08, 2.13, 2.18, 2.28, 2.29 and 2.30 Å; nearest metal In at 3.26 Å", "from_the_defect_Å": 4.43, "in_the_perfect_film": "O at 2.08, 2.14, 2.17, 2.17, 2.27 and 2.31 Å; nearest metal In at 3.25 Å", "moved_from_there_Å": 0.05, "spin_in_s,_p_and_d": {"r²SCAN": "0.003 0.001 0.000", "LAK": "0.003 0.001 0.000", "HSE06": "0.003 0.001 0.000"}, "isotropic_coupling_MHz": {"r²SCAN": 98, "LAK": 78, "HSE06": 85}, "principal_values_MHz": {"r²SCAN": [96, 96, 101], "LAK": [76, 76, 81], "HSE06": [84, 84, 88]}}], "ESR_pattern's_standard_deviation_mT": {"whole": {"r²SCAN": 95.9, "LAK": 99.3, "HSE06": 97.4}, "without_the_nucleus_that_adds_most": {"r²SCAN": 33.4, "LAK": 26.6, "HSE06": 28.3}}, "run_times": ["r²SCAN single point with spin, and hyperfine couplings, in VASP (179 atoms): 1,877 s on 16 vCPUs (Intel Xeon).", "LAK single point with spin, and hyperfine couplings, in VASP (179 atoms): 2,513 s on 16 vCPUs (Intel Xeon).", "HSE06 single point with spin, and hyperfine couplings, in VASP (179 atoms): 3,387 s on 32 vCPUs (AMD EPYC)."]}